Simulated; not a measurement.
{"formula": "HfZr2NiAu2Al3", "space_group": "Amm2", "property": "electric field gradients and quadrupole couplings", "method": {"name": "r²SCAN", "program": "our DFT code", "known_error": "These runs use's own PAW data, which differ from the ground state's."}, "notes": ["The gradients are for atoms at rest. Vzz is the tensor's principal value of largest size. A coupling is the size of eQVzz/h, for the isotope's tabulated quadrupole moment Q (Stone, IAEA, INDC(NDS)-0833, 2021). A site's number counts its element's sites in the structure's order.", "Spin–orbit coupling is left out, which can move the gradients at and beside Hf and Au. In our tests it moved some heavy elements' by next to nothing, and Bi's in Bi₂Se₃ by over half."], "caution": "Some of these results are doubtful; see the notes after them.", "values": {"sites": {"Hf": {"Vzz_1e21_V_per_m2": -14.4, "asymmetry": 0.87, "isotope": "177Hf", "quadrupole_coupling_size_MHz": 1169, "highest_NQR_line_MHz": 230}, "Zr": {"Vzz_1e21_V_per_m2": 6.18, "asymmetry": 0.99, "isotope": "91Zr", "quadrupole_coupling_size_MHz": 26.3, "highest_NQR_line_MHz": 6.96}, "Ni": {"Vzz_1e21_V_per_m2": -1.91, "asymmetry": 0.01, "isotope": "61Ni", "quadrupole_coupling_size_MHz": 7.48, "highest_NQR_line_MHz": 3.74}, "Au": {"Vzz_1e21_V_per_m2": -17.4, "asymmetry": 0.2, "Vzz_axis": "along a", "isotope": "197Au", "quadrupole_coupling_size_MHz": 231, "highest_NQR_line_MHz": 116}, "Al1": {"Vzz_1e21_V_per_m2": 1.03, "asymmetry": 0.56, "isotope": "27Al", "quadrupole_coupling_size_MHz": 3.64, "highest_NQR_line_MHz": 1.03}, "Al2": {"Vzz_1e21_V_per_m2": 0.99, "asymmetry": 0.11, "isotope": "27Al", "quadrupole_coupling_size_MHz": 3.52, "highest_NQR_line_MHz": 1.05}}}, "structure": {"cell": {"a": 4.029, "b": 11.584, "c": 6.756}, "sites": [["Hf", "2a", 0, 0, 0], ["Zr", "4d", 0, 0.2004, 0.4016], ["Ni", "2a", 0, 0, 0.6068], ["Au", "4e", 0.5, 0.1646, 0.1008], ["Al", "2b", 0.5, 0, 0.3669], ["Al", "4e", 0.5, 0.1187, 0.7199]], "relaxed_in": "r²SCAN", "starting_structure": "a calculated one from the Open Quantum Materials Database"}, "ground_state": {"method": "r²SCAN", "program": "our DFT code", "energy_above_hull_meV_per_atom": 0, "magnetic_order": "none"}, "notes_on_the_results": {"notes": ["By Löwdin's projections in our DFT code, Au's d orbitals hold 9.44 electrons, and dxy + dx²−y² − (dxz + dyz)/2 − dz² is 0.00, with z along the axis of Vzz. These counts move charge from anions to cations, so they compare only between sites with like neighbours, and to about 0.03 electron. A positive imbalance makes Vzz more positive, but uneven p orbitals, which aren't counted, often outweigh it.", "The gradient at Au is less sure than the known error says. Those of linear gold(I) were 11 to 38% too small, and those of square-planar gold(III) up to 1.9 mm/s off, most of all where the measured one is near zero.", "The gradient at Ni is less sure than the known error says. In our repeats of gradients over 0.3 × 10²¹ V/m² that passed our other checks, our DFT code's and VASP's sizes differed by over a quarter at 17 of 48 sites of Ni, against 4% of the sites of most other elements.", "At Hf, Zr, Ni, Al1 and Al2, a coarser mesh of k-points may change the gradient by up to a quarter, or by 0.04 × 10²¹ V/m² where it is small.", "Where the asymmetry is near 1, Vzz's sign and axis say little."]}, "run_times": {"this_property": ["Our DFT code, r²SCAN single point with electric field gradients (9 atoms, 2,496 k-points): 4.6 min on 4 vCPUs (Intel Xeon).", "Our DFT code, r²SCAN single point with electric field gradients on a coarser k-mesh as a check (9 atoms, 1,152 k-points): 1.8 min on 4 vCPUs (Intel Xeon).", "Our DFT code, r²SCAN single point (9 atoms, 540 k-points): 54 s on 4 vCPUs (AMD EPYC).", "Together these used 29 vCPU-minutes."]}}